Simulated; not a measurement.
{"formula": "C7H11NO3S", "space_group": "Cc", "property": "spin–orbit splittings at the band edges", "method": {"name": "r²SCAN with spin–orbit coupling", "program": "dft", "known_error": "In our tests on 11 semiconductors with no atom heavier than tellurium, r²SCAN's split-off energies were typically 5% under the measured ones (in Carrier and Wei, arXiv:cond-mat/0403409), while its gaps are usually too narrow, and its spin splittings have had only one test against measurement (Sakano et al., arXiv:1205.3005)."}, "notes": ["The bands, and so the gap, were made self-consistent with spin–orbit coupling, with no atom moved.", "Coordinates of k are in the reciprocal axes of the conventional cell.", "The remaining notes are on the crystal's structure and ground state.", "In a crystal of molecules, the gap in r²SCAN+rVV10 was typically 35 to 45% narrower than by G₀W₀ in our tests."], "structure": {"cell": {"a": 7.06, "b": 10.186, "c": 10.893, "beta": 105.57}, "sites": [["C", "4a", 0, 0.0319, 0], ["C", "4a", 0.0222, 0.4398, 0.6318], ["C", "4a", 0.0709, 0.1748, 0.0159], ["C", "4a", 0.0978, 0.0447, 0.6254], ["C", "4a", 0.2484, 0.2068, 0.9669], ["C", "4a", 0.4357, 0.0364, 0.2414], ["C", "4a", 0.4391, 0.1326, 0.013], ["H", "4a", 0.0485, 0.3282, 0.4683], ["H", "4a", 0.0378, 0.012, 0.4184], ["H", "4a", 0.182, 0.4451, 0.6624], ["H", "4a", 0.1914, 0.124, 0.6093], ["H", "4a", 0.2007, 0.1948, 0.8631], ["H", "4a", 0.2834, 0.3109, 0.9833], ["H", "4a", 0.3402, 0.4703, 0.4816], ["H", "4a", 0.4529, 0.2566, 0.4738], ["H", "4a", 0.476, 0.063, 0.7762], ["H", "4a", 0.5048, 0.1027, 0.3188], ["H", "4a", 0.4856, 0.4146, 0.1662], ["O", "4a", 0.2728, 0.2921, 0.2384], ["O", "4a", 0.4376, 0.009, 0.5144], ["O", "4a", 0.4434, 0.3019, 0.7207], ["N", "4a", 0.2225, 0.0459, 0.2197], ["S", "4a", 0.1269, 0.1933, 0.1858]], "relaxed_in": "r²SCAN+rVV10", "starting_structure": "a measured one from the Crystallography Open Database"}, "values": {"r²SCAN_gap_without_the_coupling_eV": 5.68, "r²SCAN_gap_with_the_coupling_eV": 5.68, "valence_top_at": "near k = (0.41, 0.01, 0.06)", "conduction_bottom_at": "Γ", "valence_spin_splitting_meV": 0, "conduction_spin_splitting_meV": 0, "conduction_spin_splitting_coefficient_α_eV_Å": "under 0.05"}, "ground_state": {"method": "r²SCAN+rVV10", "program": "dft", "energy_above_hull_meV_per_atom": 265, "magnetic_order": "none"}, "notes_on_the_results": {"notes": ["Without the coupling, neither edge is a threefold level that lies clear of the other bands, so no split-off energy is given.", "Spins at the valence edge: the band's two branches lie within 1 meV of each other. The edge is a valley away from the k-points at which time reversal makes them meet, so it has no linear coefficient.", "Spins at the conduction edge: the band's two branches lie within 1 meV of each other. Near Γ they have no splitting that is linear in k, or one with a coefficient under 0.05 eV Å."]}, "run_times": {"this_property": ["r²SCAN single point, 2 runs (46 atoms): 8 s (30 k-points) and 15 s (120 k-points) on 16 vCPUs (AMD EPYC).", "r²SCAN single point with band energies, 2 runs (46 atoms, 30 k-points): 11 s (bands at 23 k-points) and 25 s (bands at 77 k-points) on 16 vCPUs (AMD EPYC).", "r²SCAN+SOC single point with band energies (46 atoms, 30 k-points, with a search for the band edges over many further k-points): 2.0 min on 16 vCPUs (Intel Xeon).", "Together these used 49 vCPU-minutes."]}}